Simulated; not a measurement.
{"formula": "BaSm2S4", "space_group": "Pnma", "property": "electric field gradients and quadrupole couplings", "method": {"name": "r²SCAN+rVV10", "program": "our DFT code", "known_error": "In our tests on 74 crystals, 83 quadrupole couplings of various elements lay typically 10% from the measured ones, and within 25% four times in five, though small ones can be far off."}, "notes": ["The gradients are for atoms at rest. Vzz is the tensor's principal value of largest size. A coupling is the size of eQVzz/h, for the isotope's tabulated quadrupole moment Q (Stone, IAEA, INDC(NDS)-0833, 2021). A site's number counts its element's sites in the structure's order.", "Any hyperfine field from the 4f moments of Sm is left out.", "The remaining notes are on the crystal's structure and ground state.", "Sm is calculated as trivalent, with its 4f electrons held in the core, so their moment and levels are left out. Its PAW file is pslibrary's, regenerated with an added f projector that was set by agreement with VASP.", "Sm's empty 4f level may really lie below the conduction band, and narrow the gap.", "The gap in r²SCAN+rVV10 is usually too narrow, unless a real 4f level lies inside it."], "caution": "Some of these results are doubtful; see the notes after them.", "structure": {"cell": {"a": 12.246, "b": 4.12, "c": 14.716}, "sites": [["Ba", "4c", 0.2463, 0.25, 0.1596], ["Sm", "4c", 0.0766, 0.25, 0.3932], ["Sm", "4c", 0.0757, 0.25, 0.8961], ["S", "4c", 0.0778, 0.25, 0.5803], ["S", "4c", 0.2886, 0.25, 0.8278], ["S", "4c", 0.369, 0.25, 0.5211], ["S", "4c", 0.4835, 0.25, 0.2822]], "relaxed_in": "r²SCAN+rVV10", "starting_structure": "a measured one from the Crystallography Open Database"}, "values": {"sites": {"Ba": {"Vzz_1e21_V_per_m2": -2.56, "asymmetry": 0.52, "isotope": "137Ba", "quadrupole_coupling_size_MHz": 14.6, "highest_NQR_line_MHz": 7.62}, "Sm1": {"Vzz_1e21_V_per_m2": null}, "Sm2": {"Vzz_1e21_V_per_m2": null}, "S1": {"Vzz_1e21_V_per_m2": -1.78, "asymmetry": 0.85, "Vzz_axis": "at 13° to its shortest bond (to Sm)", "isotope": "33S", "quadrupole_coupling_size_MHz": 2.98, "highest_NQR_line_MHz": 1.66}, "S2": {"Vzz_1e21_V_per_m2": -1.53, "asymmetry": 0.17, "Vzz_axis": "towards a neighbouring Sm", "isotope": "33S", "quadrupole_coupling_size_MHz": 2.57, "highest_NQR_line_MHz": 1.29}, "S3": {"Vzz_1e21_V_per_m2": -0.69, "asymmetry": 0.38, "Vzz_axis": "towards a neighbouring Sm", "isotope": "33S", "quadrupole_coupling_size_MHz": 1.16, "highest_NQR_line_MHz": 0.595}, "S4": {"Vzz_1e21_V_per_m2": -2.1, "asymmetry": 0.5, "Vzz_axis": "along b", "isotope": "33S", "quadrupole_coupling_size_MHz": 3.53, "highest_NQR_line_MHz": 1.84}}}, "ground_state": {"method": "r²SCAN+rVV10", "program": "our DFT code", "energy_above_hull_meV_per_atom": 0, "magnetic_order_without_4f_moments": "none"}, "notes_on_the_results": {"notes": ["In 10²¹ V/m², Vzz comes out as +8.58 (asymmetry 0.57) at Sm1 and −2.19 (asymmetry 0.90) at Sm2. That isn't given as a value, since the 4f electrons are frozen as a round shell, which leaves out their own gradient.", "By Löwdin's projections, S1's p orbital along the axis of Vzz holds 1.62 electrons, and the two across it 1.59 each on average; S2's p orbital along the axis of Vzz holds 1.62 electrons, and the two across it 1.61 each on average; S4's p orbital along the axis of Vzz holds 1.63 electrons, and the two across it 1.59 each on average. These counts move charge from anions to cations, so they compare only between sites with like neighbours, and to about 0.03 electron. In our tests an imbalance of under 0.2 electron followed the gradient poorly.", "Where the asymmetry is near 1, Vzz's sign and axis say little."]}, "run_times": {"this_property": ["Our DFT code, r²SCAN+rVV10 single point with electric field gradients (28 atoms, 81 k-points): 19 s on 16 vCPUs (AMD EPYC).", "Our DFT code, r²SCAN+rVV10 single point (28 atoms, 81 k-points): 25 s on 16 vCPUs (AMD EPYC).", "Together these used 12 vCPU-minutes."]}}